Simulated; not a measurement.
{"material": "amorphous Sb₄₆As₂₁Se₃₃", "nominal_atomic_percent": {"As": 21.0, "Sb": 46.0, "Se": 33.0}, "how_its_cells_were_made": "A learned potential (a NEP) cooled 6 melts of about 100 atoms (starting temperature 1200 K) at 0.7 to 2.1 K/ps, under 0.3 GPa, and another, PET-MAD, annealed them. VASP, in r²SCAN+rVV10 without spin, then relaxed each glass's atoms and volume at 0 K. The melts were cooled under a load, which was chosen to bring six trial glasses near their measured densities. So fast a quench leaves more disorder than a real glass has, and the composition may really crystallise or unmix.", "cell": "Number 6 of 6. One cell's values scatter about the glass's.", "atoms_in_the_cell": {"As": 21, "Sb": 47, "Se": 34}, "structure": {"method": "A learned potential's quench, last relaxed in r²SCAN+rVV10 by our DFT code.", "cubic_cell_side_angstrom": 14.466, "positions_angstrom": {"As": [[13.79, 5.37, 1.47], [12.83, 12.04, 11.76], [0.66, 6.8, 14.45], [12.35, 2.02, 6.66], [12.8, 6.95, 3.02], [7.69, 13.54, 14.32], [10.77, 0.83, 9.48], [6.97, 9.85, 8.82], [13.64, 10.01, 10.66], [12.11, 2.97, 12.82], [10.02, 2.23, 5.83], [14.17, 4.22, 12.27], [8.89, 0.52, 11.04], [10.48, 11.72, 12.47], [2.05, 4.96, 9.6], [10.49, 3.29, 9.35], [3.44, 4.23, 11.54], [4.81, 14.31, 6.46], [13.94, 0.04, 4.45], [2.55, 5.24, 0.32], [6.41, 1.5, 5.73]], "Sb": [[10.41, 9.31, 8.07], [14.11, 10.26, 7.97], [8.4, 6.62, 1.41], [1.45, 0.47, 2.66], [3.68, 12.7, 12.29], [5.56, 4.46, 1.32], [3.89, 12.56, 4.45], [11.18, 5.15, 4.24], [4.84, 3.67, 5.84], [6.59, 1.1, 3.11], [5.74, 6.08, 10.43], [11.35, 8.73, 10.83], [7.89, 3.52, 12.26], [0.15, 12.02, 13.99], [9.11, 0.24, 7.34], [5.68, 1.0, 14.13], [0.24, 3.0, 9.96], [4.6, 7.13, 2.17], [9.02, 12.22, 2.22], [13.37, 3.32, 4.59], [12.21, 0.91, 2.57], [6.78, 11.72, 12.61], [0.9, 4.37, 6.38], [0.96, 7.23, 10.66], [13.71, 0.04, 10.83], [10.09, 14.31, 13.35], [11.09, 9.3, 3.13], [1.88, 3.02, 13.38], [8.71, 12.35, 10.5], [6.15, 8.96, 3.99], [7.93, 3.71, 2.79], [4.33, 9.22, 8.56], [1.54, 4.11, 2.54], [7.43, 7.71, 7.3], [3.94, 2.13, 9.99], [1.48, 8.81, 1.55], [2.29, 14.38, 7.88], [10.43, 4.72, 11.57], [12.72, 4.22, 8.22], [6.02, 13.25, 8.58], [7.51, 9.07, 14.46], [13.7, 11.98, 3.57], [2.39, 6.04, 4.49], [11.35, 3.97, 0.71], [10.9, 12.92, 5.84], [0.43, 8.11, 4.18], [8.74, 4.08, 7.29]], "Se": [[6.85, 5.85, 12.91], [1.53, 12.3, 2.24], [8.22, 6.74, 9.63], [8.89, 2.7, 0.06], [14.22, 13.57, 8.5], [2.29, 2.2, 6.01], [4.95, 6.82, 7.49], [3.66, 12.27, 9.25], [4.92, 8.31, 14.39], [6.92, 11.43, 7.0], [9.19, 7.59, 3.71], [2.08, 10.63, 12.99], [13.68, 9.81, 0.7], [4.41, 8.32, 11.02], [10.24, 9.84, 0.8], [1.35, 8.15, 8.27], [10.62, 6.4, 0.07], [3.99, 13.67, 0.36], [11.93, 12.82, 1.78], [1.74, 12.67, 5.9], [9.01, 0.08, 3.49], [3.88, 9.98, 4.86], [10.54, 5.91, 6.68], [6.56, 10.65, 2.03], [5.85, 3.2, 8.67], [5.46, 0.59, 11.51], [9.4, 11.06, 4.75], [12.49, 8.53, 6.8], [1.44, 14.45, 12.19], [4.23, 3.08, 3.09], [12.8, 6.61, 10.32], [14.16, 1.2, 0.84], [11.39, 11.73, 8.17], [7.07, 5.02, 4.96]]}}, "density": {"method": "The volume that VASP's r²SCAN+rVV10 gave after the learned potential's quench.", "known_error": "It was about 4% under the measured density in 32 chalcogenide glasses and films.", "g_per_cm3": 5.47}, "thermal_conductivity": {"method": "Calculated by the harmonic theory of Allen and Feldman, in r²SCAN+rVV10 without spin, by our plane-wave PAW DFT code. That relaxed the cell's atoms again at its volume, to 0.003 eV/Å, and found its force constants by perturbation theory, at 300 eV and Γ. They were interpolated to 4×4×4 wavevectors. The long-ranged forces of the Born charges are left out in this cell, where the filled and empty levels at that k-point, which may be a defect's, lie within 0.5 eV, and the levels there are smeared by 0.05 eV. A mode's diffusivity sums its couplings to the others by the heat flux, and we gave that sum's delta function a Gaussian's standard deviation of 0.34 meV, which is four spacings of the lower half of the modes. The modes have Bose–Einstein statistics, and the structure is frozen at every temperature. Anharmonicity, the long free paths of sound waves, any electrons' heat and a film's interfaces are left out.", "known_error": "It usually reads low, and it failed its check on changes. For about 35 chalcogenide glasses and films at room temperature, it gave a median of about 0.75 of the measured value, and 0.6 to 1.15 for eight in ten. Most bulk selenides read about 0.7, as did Ge₂Sb₂Te₅, the best-measured film, while one laboratory's films and two Te-rich glasses mostly read high. It followed the changes among bulk Ge–Ga–Se glasses, but among like tellurides it did worse than assuming none. Other temperatures are unchecked, and many such glasses soften or crystallise below 600 K.", "at_300_k_w_per_m_k": 0.171, "along_x_y_and_z_at_300_k_w_per_m_k": [0.184, 0.178, 0.152], "by_temperature_w_per_m_k": {"100 K": 0.157, "150 K": 0.165, "200 K": 0.169, "250 K": 0.17, "300 K": 0.171, "400 K": 0.172, "500 K": 0.172, "600 K": 0.173}}, "notes_on_the_results": {"remarks": ["1 of the 6 melts showed Bragg peaks at first, and ended amorphous only when cooled again, faster."]}, "run_times": ["r²SCAN+rVV10 relaxation, perturbation theory and Allen–Feldman sums in our DFT code (102 atoms): 1,000 s on 16 vCPUs (AMD EPYC)."]}